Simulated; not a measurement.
{"step": "Al(C2H5)2Cl* → Al(C2H5)Cl* + C2H5*", "face": "η₂-CuAl(001)", "about": "Part of a network of reactions for the thermal atomic layer deposition of CuAl on itself. The slab was cut from the crystal at rev-vdW-DF2's lattice (a = 12.064, b = 4.085, c = 6.914 Å), and is 11.3 Å thick, with its lowest 70% of atoms held and Al and Cu outermost. That cell is monoclinic, with β = 124.9°. In rev-vdW-DF2 it had the lowest surface energy of 43 endings of 6 low-index faces that aren't polar, each in its smallest cell, at chemical potentials midway between those of the film's equilibria with its two neighbouring solids. In rev-vdW-DF2's tests of this slab with Cl, CO and an adatom, a finer k-mesh than the energies' moved an energy of adsorption by up to 0.02 eV (1.6%), a wider cell (where the site was the same) by 0.01 eV (1.1%), and more held layers by 0.05 eV (3.6%), where the percentages are of those energies' mean size. The film is taken to be this form of the crystal, though it may grow in another, or be amorphous.", "method": "Plane-wave PAW DFT in our DFT code. rev-vdW-DF2 made the structures and vibrations, from starts that learned potentials proposed, and r²SCAN+rVV10, optB88-vdW and RPBE are single points on those structures. optB88-vdW is close kin to rev-vdW-DF2, so their agreement shows little, and RPBE has no dispersion, so it binds large fragments too weakly. A star marks what is adsorbed. Each fragment is alone in its cell on a clean face, where a film that grows is crowded and rough. Energies are electronic, with no zero-point energy unless they say so. The slab is Al60Cu55, with its lowest 80 atoms held, in a cell of 1.23 nm² by 30 Å, with a dipole correction. Its k-mesh is 2×2 shifted for structures and 3×3 shifted for energies, which are extrapolated from a Gaussian smearing of 0.2 eV. Each energy had a search for lower electronic states. rev-vdW-DF2's also tested for a magnet, and the other methods have spin only where it found one. Wavenumbers are with the slab held still, so by the reduced mass the stretch of a bond to one of its atoms is too low, by up to about half where that atom is much the lighter. Reactants and products are each at their lowest found, and apart, from runs that aren't among those timed here. Free molecules and solids were relaxed in rev-vdW-DF2 too, in cells and meshes of their own, and each method has one cutoff for them and the slab. Atoms count as bonded within 1.22 times the sum of their covalent radii plus 0.1 Å, and hollows of different stacking aren't told apart.", "search": "The learned potential PET-MAD began 18 scans and 40 guesses with the bonds half made, and refined the lowest, which it also tried at 24 other places. Another learned potential climbed from 32 copies of the lowest tops. DFT tried 5 of the lowest paths, and a lower one may exist. Moves between sites and conformers are taken to be faster than the step. One calculator jumped between all these structures, which is the likely cause of any warning on its trajectory's energy.", "known_errors": ["Against 15 barriers of small molecules on Ru, Rh, Ir and NiAl, derived from measurements (three are those of functionals that match molecular beams, one of them RPBE), the mean absolute error was 0.41 eV (46% of the mean size) in rev-vdW-DF2, 0.50 (55%) in r²SCAN+rVV10, 0.35 (39%) in optB88-vdW and 0.16 (18%) in RPBE. On average rev-vdW-DF2 put the 7 from the gas 0.56 eV (77%) too low, the 5 splittings on the surface 0.29 eV (31%) too low and the 3 recombinations 0.28 eV (22%) too high. In rev-vdW-DF2, 29 differences between them of over 0.2 eV (0.87 on average) were 58% off, and 86% had the right sign. So rev-vdW-DF2 missed our pass mark (0.2 eV and 25%, with differences under 50% off and 85% right in sign). RPBE met it. Trends between faces are barely tested. No measured case had a halogen, a precursor or a large ligand, or was on Mo or a silicide.", "In all 26 whole reactions that were checked against tabulated enthalpies (of metal halides, carbonyls and RuO₄), all four methods put the way from the gaseous precursor to the film too far uphill, by a mean 1.6 to 1.9 eV a molecule (47% to 57% of the mean size). Their spread doesn't show this error, and how it's shared among the steps is unknown.", "A random 162 steps were searched again on PET-MAD alone, about three times as hard and from another seed. In rev-vdW-DF2 its top was over 0.1 eV lower (about 14% of a typical barrier) in 24, and that much higher in 11. Only 10 of the lower ones were converged saddles that lead to the products, and those were at most 0.5 eV lower.", "As a test of the program alone, VASP made r²SCAN+rVV10 single points on the same structures for 1099 steps of smaller fragments without spin. Its barriers differed from our DFT code's by a mean 0.004 eV (0.6% of their mean size), and by at most 0.03."], "outcome": "In DFT a rough band between a minimum of the reactants and one of the products showed no saddle above both, so the top is the highest minimum on it.", "top_above_the_reactants_eV": {"rev-vdW-DF2": 0.15, "r²SCAN+rVV10": 0.27, "optB88-vdW": 0.1, "RPBE": 0.09, "range": "0.18 eV, 118% of their mean size (0.17 eV without RPBE)"}, "top_above_the_free_molecule_eV": {"rev-vdW-DF2": -1.65, "r²SCAN+rVV10": -1.75, "optB88-vdW": -1.75, "RPBE": -0.62, "range": "1.13 eV, 78% of their mean size (0.10 eV without RPBE)", "signs": "agree"}, "reaction_energy_eV": {"rev-vdW-DF2": -0.2, "r²SCAN+rVV10": 0.02, "optB88-vdW": -0.26, "RPBE": -0.26, "range": "0.28 eV, 151% of their mean size (0.28 eV without RPBE)", "signs": "too near zero to tell"}, "rates": {"about": "By transition-state theory, at kT/h over the highest in free energy of the top and the two sides, with no tunnelling, diffusion or count of equivalent paths. Where two fragments meet, a constant is per site, and is to be multiplied by both coverages. The adsorbate's atoms vibrate harmonically on a rigid slab, with imaginary modes and those under 50 cm⁻¹ raised to that, which understates the entropy of what is loosely bound.", "°C": [200, 300, 400], "forward": {"rev-vdW-DF2_zero_point_change_to_the_top_eV": -0.01, "rev-vdW-DF2_prefactor_over_the_top_at_300_°C_per_s": "4.7e+13", "log10_rate_constant_per_s": {"rev-vdW-DF2": [12.1, 12.5, 12.7], "r²SCAN+rVV10": [10.8, 11.4, 11.8], "optB88-vdW": [12.6, 12.8, 13.0], "RPBE": [12.7, 13.0, 13.1], "range": [1.9, 1.6, 1.3], "range_without_RPBE": [1.8, 1.4, 1.2]}}, "backward": {"rev-vdW-DF2_zero_point_change_to_the_top_eV": 0.01, "rev-vdW-DF2_prefactor_over_the_top_at_300_°C_per_s": "1.4e+13", "log10_rate_constant_per_s": {"rev-vdW-DF2": [9.3, 10.1, 10.6], "r²SCAN+rVV10": [10.3, 10.9, 11.3], "optB88-vdW": [9.1, 9.9, 10.4], "RPBE": [9.3, 10.0, 10.6], "range": [1.2, 1.0, 0.9], "range_without_RPBE": [1.2, 1.0, 0.9]}}, "from_the_gas": {"about": "Of an ideal gas that is trapped at every collision, and then either leaves or takes this step, on 15 sites a nm².", "collisions_per_site_and_s_at_10_Pa": [7400.0, 6700.0, 6200.0], "log10_chance_per_collision": {"rev-vdW-DF2": [0.0, 0.0, 0.0], "r²SCAN+rVV10": [0.0, 0.0, 0.0], "optB88-vdW": [0.0, 0.0, 0.0], "RPBE": [0.0, -0.1, -0.2], "range": [0.0, 0.1, 0.2], "range_without_RPBE": [0.0, 0.0, 0.0]}}}, "in_rev-vdW-DF2": {"apart": {"Al(C2H5)2Cl*": "Al to 2 Al and 1 Cu; C to 1 Al; Cl to 1 Al", "Al(C2H5)Cl*": "Al to 2 Al and 1 Cu; Cl to 1 Al", "C2H5*": "C to 1 Al"}, "along_the_path": {"before": {"eV_against_the_top_on_the_structures_mesh": -0.13, "parting_Al1–C9_Å": 2.22, "bonded": "Al to 2 Al and 1 Cu; C to 1 Al; Cl to 1 Al"}, "top": {"eV_against_the_top_on_the_structures_mesh": 0.0, "parting_Al1–C9_Å": 3.36, "bonded": "Al to 1 Al and 1 Cu; C to 1 Al; Cl to 1 Al"}, "after": {"eV_against_the_top_on_the_structures_mesh": 0.0, "parting_Al1–C9_Å": 3.36, "bonded": "Al to 1 Al and 1 Cu; C to 1 Al; Cl to 1 Al"}}, "at_the_top": {"bonds_to_the_slab_Å": {"Al1–Cu(s)": [2.3], "Al1–Al(s)": [2.95], "C9–Al(s)": [2.02], "Cl16–Al(s)": [2.42]}, "own_bonds_Å": {"Al1–C2": 1.97, "C2–C5": 1.54, "C9–C12": 1.53, "Al1–Cl16": 2.33}, "bader_charge_e": -0.47, "bader_charges_e": {"Al1": 1.84, "C2": -0.67, "C5": 0.03, "C9": -0.64, "C12": 0.03, "Cl16": -0.88}, "work_function_eV": {"clean": 4.09, "with_it": 4.02}, "d_band_centre_of_the_bonded_atoms_when_clean_eV": -3.45, "largest_move_of_a_slab_atom_Å": 0.39, "wavenumbers_cm-1": "7 46 55 70 79 86 93 109 124 155 200 207 213 216 252 337 442 565 580 604 871 889 920 926 979 982 1139 1157 1195 1205 1358 1365 1387 1392 1434 1439 1442 1452 2888 2912 2917 2919 2920 2955 2964 2969 2975 2976", "structure_Å": "Al1 0.00 0.00 2.17; C2 -0.63 -0.73 3.89; H3 -0.70 0.10 4.62; H4 0.17 -1.39 4.26; C5 -1.97 -1.48 3.78; H6 -2.79 -0.83 3.44; H7 -1.91 -2.32 3.07; H8 -2.27 -1.91 4.75; C9 -1.21 3.14 2.25; H10 -0.21 2.89 2.66; H11 -1.22 4.24 2.17; C12 -2.32 2.67 3.20; H13 -2.37 1.57 3.28; H14 -2.19 3.07 4.23; H15 -3.31 3.00 2.85; Cl16 2.13 0.88 2.48; Cu(s) -0.44 0.12 -0.09; Al(s) 2.09 0.36 0.12; Al(s) -1.39 2.45 0.37"}}, "notes": ["Another path has a saddle in rev-vdW-DF2, at +0.11 eV from this top.", "No barrier was sought between the gas and its adsorbed state."], "run_times": ["a search for a fragment's poses with the learned potential PET-MAD (131 atoms): 1,820 s on 16 vCPUs (Intel Xeon).", "a search for a step's saddles with the learned potential PET-MAD (131 atoms): 955 s on 16 vCPUs (AMD EPYC).", "rev-vdW-DF2 search for a saddle and its ends in our DFT code, with the learned potential PET-MAD choosing the steps, 2 runs (131 atoms): 1,071 to 2,313 s each on 16 vCPUs (AMD EPYC).", "rev-vdW-DF2 relaxation of a slab in our DFT code (115 atoms): 109 s on 16 vCPUs (Intel Xeon).", "rev-vdW-DF2 single point on a slab in our DFT code, with a search for lower electronic states, 3 runs (115 to 131 atoms): 36 to 557 s each on 16 vCPUs (AMD EPYC).", "r²SCAN+rVV10 single point on a slab in our DFT code, with a search for lower electronic states, 2 runs (115 to 131 atoms): 228 to 255 s each on 16 vCPUs (AMD EPYC).", "optB88-vdW single point on a slab in our DFT code, with a search for lower electronic states, 2 runs (115 to 131 atoms): 93 to 135 s each on 16 vCPUs (AMD EPYC, Intel Xeon).", "RPBE single point on a slab in our DFT code, with a search for lower electronic states, 2 runs (115 to 131 atoms): 85 to 149 s each on 16 vCPUs (AMD EPYC, Intel Xeon).", "searches for saddles and their ends with a learned potential, and not DFT (131 atoms): 54 s on one shared H100.", "rev-vdW-DF2 force constants of an adsorbate by finite differences in our DFT code, 3 runs (131 atoms): 945 to 2,028 s each on 16 vCPUs (AMD EPYC, Intel Xeon)."]}